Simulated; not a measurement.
{"formula": "AuGeSi", "space_group": "Pmm2", "property": "relaxed structure and formation energy", "method": {"name": "r²SCAN", "program": "dft", "known_error": "On alloys and other crystals with few anions or none in our tests, it missed measured formation enthalpies by 0.05 eV per atom and volumes by 1.5% on average. Its competing phases and elements may have used any of our builds. Put on one zero, their energies agreed within 0.13 meV per atom in nine of ten, but about one magnetic run in fifty ended in another state."}, "notes": ["A learned potential took the relaxation's first steps, and DFT finished it. No distortion of lower symmetry was looked for, except any that an order of spins or orbitals brings, so the crystal may be unstable against one.", "The values with spin–orbit coupling rest on a further run, with no atom moved. All the others leave it out.", "The hull is built from a list of measured and predicted phases of these elements, in the same method. Most of those were relaxed by a learned potential and then loosely by DFT, which in a few left the potential's cell as it was.", "In our tests the cohesive energies of 22 transition metals missed by 0.4 eV per atom on average, and a compound carries its elements' errors in proportion.", "The states at the Fermi level are averaged over about 0.1 eV.", "A label such as Au1 counts that element's sites, in the structure's order.", "The formation energy is relative to fcc Au, diamond Ge and diamond Si.", "Our list of phases has no other structure of this formula, so none was compared."], "values": {"formation_energy_eV_per_atom": 0.077, "energy_above_hull_meV_per_atom": 84, "cohesive_energy_eV_per_atom": 3.91, "band_gap_eV": 0.0, "states_at_fermi_level_per_eV_per_atom": 0.17, "unenhanced_sommerfeld_coefficient_mJ_per_K2_per_mol_of_atoms": 0.39, "density_g_per_cm3": 7.28, "volume_Å3_per_atom": 22.62, "magnetic_order": "none", "formation_energy_with_spin_orbit_eV_per_atom": 0.076, "band_gap_with_spin_orbit_eV": 0.0, "states_at_fermi_level_with_spin_orbit_per_eV_per_atom": 0.17, "dimensions_of_bonding": 3, "is_polar": true, "nearest_neighbours_Å": {"Si–Si": 2.36, "Au–Si": 2.38, "Ge–Si": 2.41, "Ge–Ge": 2.43, "Au–Ge": 2.47}, "neighbours": {"Au1": "2 Si at 2.38 Å (112° apart) and 2 Au at 2.70 Å", "Au2": "2 Ge at 2.47 Å and 2 Au at 2.70 Å", "Ge1": "2 Ge at 2.43 Å and 2 Au at 2.47 Å", "Ge2": "2 Si at 2.41 Å and 2 Ge at 2.43 Å", "Si1": "2 Si at 2.36 Å and 2 Au at 2.38 Å", "Si2": "2 Si at 2.36 Å and 2 Ge at 2.41 Å"}, "lowest_mixture_of_other_formulas": [{"formula": "Au4Si", "space_group": "I-42m", "share_of_atoms": 0.417, "formation_energy_eV_per_atom": -0.019, "structure_is_from": "OQMD"}, {"formula": "Ge", "share_of_atoms": 0.333}, {"formula": "Si", "share_of_atoms": 0.25}], "energy_above_that_mixture_meV_per_atom": 84}, "structure": {"cell": {"a": 3.94, "b": 3.904, "c": 8.822}, "sites": [["Au", "1a", 0, 0, 0], ["Au", "1c", 0.5, 0, 0.2099], ["Ge", "1a", 0, 0, 0.3785], ["Ge", "1b", 0, 0.5, 0.542], ["Si", "1c", 0.5, 0, 0.8495], ["Si", "1d", 0.5, 0.5, 0.6996]], "relaxed_in": "r²SCAN", "before_relaxation": {"source": "a calculated one from the Alexandria database", "space_group": "Pmm2", "cell": {"a": 3.945, "b": 3.958, "c": 8.981}, "sites": [["Au", "1a", 0, 0, 0], ["Au", "1c", 0.5, 0, 0.2143], ["Ge", "1a", 0, 0, 0.3838], ["Ge", "1b", 0, 0.5, 0.5453], ["Si", "1c", 0.5, 0, 0.8483], ["Si", "1d", 0.5, 0.5, 0.7024]]}}, "notes_on_the_results": {"notes": ["No lower state came from starting with parallel spins."]}, "run_times": {"relaxation_and_ground_state": ["The learned potential PET-MAD, first guess at the structure, which DFT may not use (6 atoms): 11 s on 4 vCPUs (AMD EPYC).", "r²SCAN single point, 5 runs (6 atoms): from 16 s (252 k-points, light settings) to 37 s (648 k-points) on 4 vCPUs (Intel Xeon), summing to 2.0 min.", "r²SCAN relaxation (6 atoms, 294 k-points, 6 steps): 46 s on 4 vCPUs (Intel Xeon).", "r²SCAN single point with band energies (6 atoms, 294 k-points, bands at 275 k-points): 23 s on 16 vCPUs (Intel Xeon).", "r²SCAN single point with density of states (6 atoms, 128 k-points, 1,024-point k-mesh for the density of states): 44 s on 4 vCPUs (Intel Xeon).", "r²SCAN+SOC single point with density of states (6 atoms, 128 k-points, 1,024-point k-mesh for the density of states): 26 s on 16 vCPUs (Intel Xeon).", "Together these used 28 vCPU-minutes."]}}